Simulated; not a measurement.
{"fragment": "HCOO", "formula": "CHO2", "face": "Mo(321)", "about": "Part of a network of reactions for the thermal atomic layer deposition of Mo on itself. The slab was cut from the crystal at rev-vdW-DF2's lattice (a = 3.149 Å), and is 8.2 Å thick, with its lowest 45% of atoms held. It has narrow (110) terraces, between close-packed steps. In rev-vdW-DF2's tests of this slab with Cl, CO and an adatom, a finer k-mesh than the energies' moved an energy of adsorption by up to 0.02 eV (0.9%), a wider cell (where the site was the same) by 0.010 eV (0.5%), and more held layers by 0.007 eV (0.4%), where the percentages are of those energies' mean size.", "method": "Plane-wave PAW DFT. rev-vdW-DF2 made the structures and vibrations, from starts that learned potentials proposed, and r²SCAN+rVV10, optB88-vdW and RPBE are single points on those structures. optB88-vdW is close kin to rev-vdW-DF2, so their agreement shows little, and RPBE has no dispersion, so it binds large fragments too weakly. A star marks what is adsorbed. Each fragment is alone in its cell on a clean face, where a film that grows is crowded and rough. Energies are electronic, with no zero-point energy unless they say so. The slab is Mo66, with its lowest 30 atoms held, in a cell of 1.11 nm² by 25 Å, with a dipole correction. Its k-mesh is 2×2 shifted for structures and 3×3 for energies, which are extrapolated from a Gaussian smearing of 0.2 eV. Each energy had a search for lower electronic states. rev-vdW-DF2's also tested for a magnet, and the other methods have spin only where it found one. Free molecules and solids were relaxed in rev-vdW-DF2 too, in cells and meshes of their own, and each method has one cutoff for them and the slab. Atoms count as bonded within 1.22 times the sum of their covalent radii plus 0.1 Å, and hollows of different stacking aren't told apart. Wavenumbers are with the slab held still, so by the reduced mass the stretch of a bond to one of its atoms is too low, by up to about half where that atom is much the lighter.", "search": "The learned potential PET-MAD relaxed 112 starts, which were made by docking it at random sites. It then tried 64 changes to the lowest. Another learned potential relaxed 144 more starts. DFT relaxed 3 of the proposed structures.", "known_errors": ["Against 9 binding energies of H, O and small molecules on Ru, Rh and Ir, derived from measurements, the mean absolute error was 0.33 eV (29% of the mean size) in rev-vdW-DF2, 0.49 (43%) in r²SCAN+rVV10, 0.33 (29%) in optB88-vdW and 0.29 (25%) in RPBE. In rev-vdW-DF2, all of them were too strong. RPBE's error is mostly that of NH₃ and two alkanes, which it binds too weakly or not at all. In rev-vdW-DF2, 7 differences between them of over 0.2 eV (0.61 on average) were 25% off, and 100% had the right sign. So rev-vdW-DF2 missed our pass mark (0.2 eV and 25%, with differences under 50% off and 85% right in sign). Trends between faces are barely tested. No measured case had a halogen, a precursor or a large ligand, or was on Mo or a compound.", "A random 75 early fragments were searched again, about three times as hard and from another seed. In rev-vdW-DF2 that found a state over 0.1 eV lower (3% of a mean formation energy) in 6 of them, by at most 0.8 eV. The larger ones among them had had about 50 to 65 starts on PET-MAD, where later ones have 112."], "first_starts_that_became_something_else_on_PET-MAD": {"HCO* + O*": 1, "CO2* + H*": 1}, "formation_energy_eV": {"reaction": "2 H2O(g) + CH4(g) → HCOO* + 3.5 H2(g)", "rev-vdW-DF2": -0.43, "r²SCAN+rVV10": -0.39, "optB88-vdW": -0.59, "RPBE": 0.28, "range": "0.87 eV, 206% of their mean size (0.20 eV without RPBE)", "signs": "differ, but only by RPBE's"}, "in_rev-vdW-DF2": {"bonded": "O to 1 Mo (×2)", "bonds_to_the_slab_Å": {"O1–Mo(s)": [2.1], "O4–Mo(s)": [2.09]}, "own_bonds_Å": {"O1–C2": 1.27, "C2–H3": 1.1, "C2–O4": 1.27}, "bader_charge_e": -0.69, "bader_charges_e": {"O1": -1.18, "C2": 1.58, "H3": 0.08, "O4": -1.17}, "work_function_eV": {"clean": 4.45, "with_it": 4.2}, "d_band_centre_of_the_bonded_atoms_when_clean_eV": -0.15, "largest_move_of_a_slab_atom_Å": 0.15, "wavenumbers_cm-1": "61 122 127 264 326 338 722 964 1307 1324 1481 2982", "poses_and_their_eV_above_it_on_the_structures_mesh": [["O to 1 Mo (×2)", 0.0], ["O to 2 Mo (×2); C to 2 Mo", 0.05], ["O to 3 Mo; C to 1 Mo; O to 2 Mo", 0.18]], "structure_Å": "O1 0.00 0.00 2.17; C2 -0.76 0.83 2.75; H3 -0.64 0.97 3.83; O4 -1.66 1.51 2.17; Mo(s) 0.08 -0.45 0.12; Mo(s) -1.98 1.50 0.10"}, "run_times": ["a search for a fragment's poses with the learned potential PET-MAD (70 atoms): 503 s on 16 vCPUs (AMD EPYC).", "relaxations with a learned potential, and not DFT (70 atoms): 7 s on one shared H100.", "rev-vdW-DF2 relaxation of a slab, 4 runs (66 to 70 atoms): 29 to 317 s each on 16 vCPUs (AMD EPYC, Intel Xeon).", "rev-vdW-DF2 single point on a slab, with a search for lower electronic states, 4 runs (66 to 70 atoms): 16 to 300 s each on 16 vCPUs (AMD EPYC).", "r²SCAN+rVV10 single point on a slab, with a search for lower electronic states, 2 runs (66 to 70 atoms): 117 to 544 s each on 16 vCPUs (AMD EPYC, Intel Xeon).", "optB88-vdW single point on a slab, with a search for lower electronic states, 2 runs (66 to 70 atoms): 36 to 317 s each on 16 vCPUs (AMD EPYC, Intel Xeon).", "RPBE single point on a slab, with a search for lower electronic states, 2 runs (66 to 70 atoms): 34 to 113 s each on 16 vCPUs (AMD EPYC, Intel Xeon).", "rev-vdW-DF2 force constants of an adsorbate by finite differences in the DFT code (70 atoms): 333 s on 16 vCPUs (AMD EPYC)."]}